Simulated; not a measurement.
{"formula": "PbBi2S4", "space_group": "Pnma", "property": "relaxed structure and formation energy", "method": {"name": "r²SCAN+rVV10", "program": "dft", "known_error": "On compounds with a large volume per atom in our tests, it missed measured formation enthalpies by 0.06 eV per atom and volumes by 1.7% on average. Its competing phases and elements may have used any of our builds. Put on one zero, their energies agreed within 0.13 meV per atom in nine of ten, but about one magnetic run in fifty ended in another state."}, "notes": ["The values with spin–orbit coupling rest on a further run, with no atom moved. All the others leave it out. In our tests on four compounds of Pb, formation energies lay 0.12 eV per atom below measured enthalpies on average without the coupling, and 0.03 below with it.", "The hull is built from a list of measured and predicted phases of these elements, in the same method. Most of those were relaxed by a learned potential and then loosely by DFT, which in a few left the potential's cell as it was.", "Without spin–orbit coupling, which lowers free atoms of Tl, Pb, Bi and Po, the cohesive energy is too high.", "A label such as Bi1 counts that element's sites, in the structure's order.", "The formation energy is relative to fcc Pb, rhombohedral Bi and orthorhombic S₈.", "Its band edges weren't searched for again with spin–orbit coupling, so its gap with that may be too wide. Its two gaps alone don't show whether spin–orbit coupling has inverted the bands.", "Without spin–orbit coupling, the gap in r²SCAN+rVV10 of a compound of Pb, Bi or Po can be far wider than the real one, as it is in PbTe and Bi₂Te₃.", "With spin–orbit coupling a gap in r²SCAN+rVV10 is usually too narrow, unless the bands are inverted, so it needn't be nearer the real one than the gap without."], "structure": {"cell": {"a": 11.846, "b": 4.062, "c": 14.552}, "sites": [["Pb", "4c", 0.2426, 0.25, 0.1532], ["Bi", "4c", 0.0699, 0.25, 0.8924], ["Bi", "4c", 0.0943, 0.25, 0.3978], ["S", "4c", 0.0146, 0.25, 0.2139], ["S", "4c", 0.0587, 0.25, 0.5904], ["S", "4c", 0.2653, 0.25, 0.8006], ["S", "4c", 0.3433, 0.25, 0.5148]], "relaxed_in": "r²SCAN+rVV10", "before_relaxation": {"source": "a measured one from the Crystallography Open Database", "space_group": "Pnma", "cell": {"a": 11.802, "b": 4.076, "c": 14.569}, "sites": [["Pb", "4c", 0.2467, 0.25, 0.1526], ["Bi", "4c", 0.0681, 0.25, 0.8906], ["Bi", "4c", 0.1019, 0.25, 0.4053], ["S", "4c", 0.0174, 0.25, 0.2117], ["S", "4c", 0.0532, 0.25, 0.5931], ["S", "4c", 0.2587, 0.25, 0.7972], ["S", "4c", 0.3356, 0.25, 0.5161]]}}, "values": {"formation_energy_eV_per_atom": -0.519, "energy_above_hull_meV_per_atom": 0, "cohesive_energy_eV_per_atom": 3.45, "band_gap_eV": 1.23, "gap_is_direct": false, "least_direct_gap_eV": 1.34, "density_g_per_cm3": 7.15, "volume_Å3_per_atom": 25.01, "magnetic_order": "none", "formation_energy_with_spin_orbit_eV_per_atom": -0.39, "band_gap_with_spin_orbit_eV": 0.81, "least_direct_gap_with_spin_orbit_eV": 0.92, "dimensions_of_bonding": 3, "is_polar": false, "nearest_neighbours_Å": {"Bi–S": 2.67, "Pb–S": 2.84}, "neighbours": {"Pb": "7 S at 2.84 to 3.24 Å [1 more S at 3.76 Å]", "Bi1": "6 S at 2.67 to 3.01 Å [BiS₆ octahedron, uneven bonds, angles 86 to 96°]", "Bi2": "7 S (6 at 2.73 to 2.98 and 1 at 3.41 Å)", "S1": "3 Bi (2 at 2.74 and 1 at 2.84 Å) and 1 Pb at 2.84 Å", "S2": "3 Bi (2 at 2.73 and 1 at 2.83 Å) and 2 Pb at 3.24 Å", "S3": "3 Bi (1 at 2.67 and 2 at 2.98 Å) and 2 Pb at 2.96 Å", "S4": "4 Bi (2 at 2.89, 1 at 3.01 and 1 at 3.41 Å) and 2 Pb at 3.04 Å"}, "shortest_distances_of_other_pairs_Å": {"Pb–Bi": 3.97}, "lowest_mixture_of_other_formulas": [{"formula": "Bi2S3", "space_group": "Pnma", "share_of_atoms": 0.714, "formation_energy_eV_per_atom": -0.454, "structure_is_from": "the Materials Project"}, {"formula": "PbS", "space_group": "Fm-3m", "share_of_atoms": 0.286, "formation_energy_eV_per_atom": -0.671, "structure_is_from": "the Materials Project"}], "energy_above_that_mixture_meV_per_atom": -3}, "measured": ["Measured at an unlisted temperature: a = 11.802 Å, b = 4.076 Å and c = 14.569 Å (Olsen et al., Physics and Chemistry of Minerals, 2007; COD 9010916). The relaxed volume is 0.1% smaller. In the measured cell, the relaxed fractional coordinates put every atom within 0.15 Å of its measured place.", "Measured: density 7.04 g/cm³ (galenabismuthite, 298 K).", "Measured: density 7.04 g/cm³ (galenobismutite).", "Measured: volume 25.03 Å³/atom (diffraction).", "Measured: volume 24.86 Å³/atom (diffraction)."], "notes_on_the_results": {"notes": ["DFT reaches this structure both by itself and after a learned potential has taken the relaxation's first steps. No distortion of lower symmetry was looked for, except any that an order of spins or orbitals brings, so the crystal may be unstable against one.", "Through its 7 S, Pb shares faces with 2 Pb and 1 Bi, edges with 6 Bi, and corners with 8 Bi. Through its 6 S, Bi1 shares edges with 3 Pb and 6 Bi, and corners with 4 Pb and 3 Bi (Bi–S–Bi 131 to 177°). Through its 7 S, Bi2 shares a face with 1 Pb, edges with 3 Pb and 6 Bi, and corners with 4 Pb and 3 Bi.", "An estimate puts this formula's other structure higher. It rests on a stored DFT result in the DFT code's r²SCAN, shifted by a fit to the scale of the DFT code's r²SCAN+rVV10. Only the shift depends on a structure that a learned potential relaxed. The nearest is in space group R-3m, and is estimated to lie about 30 meV per atom higher.", "The relaxed crystal is itself among the listed phases, one from the Materials Project, and the Materials Project or the COD lists a sample in its space group.", "No moments survive from a start with parallel spins.", "The band gap is indirect, from the zone-boundary point k = (0, 0.5, 0) to a point near k = (0.39, 0, 0). The least direct gap lies at a point near k = (0.39, 0, 0). Here k is in the reciprocal axes of the conventional cell."]}, "run_times": {"relaxation_and_ground_state": ["The learned potential PET-MAD, first guess at the structure, which DFT may not use (28 atoms): 10 s on 4 vCPUs (AMD EPYC).", "r²SCAN+rVV10 single point, 4 runs (28 atoms): from 20 s (12 k-points) to 53 s (12 k-points, spin-polarised) on 4 vCPUs (Intel Xeon), summing to 2.3 min.", "r²SCAN+rVV10 relaxation, 3 runs (28 atoms, 12 k-points): from 29 s (5 steps) to 77 s (9 steps) on 4 vCPUs, summing to 2.6 min.", "r²SCAN+rVV10 single point with band energies, 3 runs (28 atoms, 12 k-points): from 32 s (bands at 23 k-points) to 84 s (bands at 21 k-points) on 4 vCPUs, summing to 2.6 min.", "r²SCAN+rVV10+SOC single point with band energies (28 atoms, 12 k-points, bands at 12 k-points): 31 s on 16 vCPUs (AMD EPYC).", "Together these used 39 vCPU-minutes."]}}